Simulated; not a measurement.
{"formula": "Cs3LiPu2Cl9", "space_group": "P-3m1", "property": "relaxed structure and formation energy", "method": {"name": "r²SCAN+rVV10", "program": "dft", "known_error": "On compounds of Pa to Cm in our tests, with or without rVV10, it missed over 50 measured formation enthalpies by 0.07 to 0.08 eV per atom and 147 volumes by 2.2% on average."}, "notes": ["A learned potential took the relaxation's first steps, and DFT finished it. No distortion of lower symmetry was looked for, except any that an order of spins or orbitals brings, so the crystal may be unstable against one.", "The values with spin–orbit coupling rest on a further run, with no atom moved and the spins started along c. All the others leave it out. With Pa to Cm we haven't tested the coupling's effect on the formation energy against measurement, and it can differ much between functionals and between programs.", "The hull is built from a list of measured and predicted phases of these elements, in the same method. Most of those were relaxed by a learned potential and then loosely by DFT, which in a few left the potential's cell as it was.", "In our tests the cohesive energies of Th to Cm missed by up to 1 eV per atom.", "The density takes Pu's mass number as 244.", "The states at the Fermi level are averaged over about 0.1 eV.", "A label such as Cs1 counts that element's sites, in the structure's order.", "The formation energy is relative to bcc Cs, bcc Li, distorted δ-Pu (not its usual form, antiferromagnetic in r²SCAN+rVV10, unlike the real metal) and Cl₂ molecules.", "Our list of phases has no other structure of this formula, so none was compared.", "A partly filled 5f shell has several states in r²SCAN, and a calculation can end in one that is up to 0.1 eV per atom above the lowest, with another gap and another ranking of the magnetic orders. In our tests, r²SCAN's volumes for metals with moments on plutonium ran from 6% too small to 10% too large. In our tests, r²SCAN put plutonium's dihalides, Pu₂Cl₅ and Pu₂Br₅ 50 to 150 meV per atom below mixtures of the metal and the trihalide. That is doubtful, since a study of the phase diagram of Pu and PuCl₃ found no lower chloride (Los Alamos report LADC-5728).", "The moments on plutonium are the spins alone, without the orbital moment, which opposes the spin and is usually as large or larger. The real moments on plutonium, and their order, may be quite different, and in many such metals they vanish. With five 5f electrons plutonium's real moment is about 1 μB at most, and with six it is zero, so a larger spin here doesn't mean a larger real moment.", "Plutonium has no stable isotope, so this crystal is radioactive.", "Without a U, r²SCAN+rVV10 can turn an insulating oxide or halide with moments into a metal.", "r²SCAN+rVV10 can give a metal moments that are too large, or that the real one lacks, and can choose the wrong order."], "caution": "Some of these results are doubtful; see the notes after them.", "values": {"formation_energy_eV_per_atom": -2.4, "energy_above_hull_meV_per_atom": 0, "cohesive_energy_eV_per_atom": 3.94, "band_gap_eV": 0.0, "states_at_fermi_level_per_eV_per_atom": 0.35, "unenhanced_sommerfeld_coefficient_mJ_per_K2_per_mol_of_atoms": 0.83, "density_g_per_cm3": 4.35, "volume_Å3_per_atom": 30.86, "magnetic_order": "ferromagnetic", "kind_of_order_is_decided_in_this_method": false, "net_moment_μB_per_formula_unit": 11.0, "formation_energy_with_spin_orbit_eV_per_atom": -2.371, "band_gap_with_spin_orbit_eV": 0.0, "states_at_fermi_level_with_spin_orbit_per_eV_per_atom": 0.38, "dimensions_of_bonding": 3, "is_polar": false, "nearest_neighbours_Å": {"Li–Cl": 2.55, "Pu–Cl": 2.71, "Cs–Cl": 3.75}, "neighbours": {"Cs1": "12 Cl at 3.79 Å [CsCl₁₂ cuboctahedron]", "Cs2": "12 Cl (3 at 3.75, 6 at 3.79 and 3 at 3.86 Å) [CsCl₁₂ cuboctahedron]", "Li": "6 Cl at 2.55 Å [LiCl₆ octahedron]", "Pu": "6 Cl (3 at 2.71 and 3 at 2.79 Å) [PuCl₆ octahedron, angles 85 to 95°]", "Cl1": "2 Pu at 2.79 Å (180° apart) and 4 Cs (2 at 3.79 and 2 at 3.86 Å)", "Cl2": "1 Li at 2.55 Å, 1 Pu at 2.71 Å and 4 Cs (1 at 3.75 and 3 at 3.79 Å)"}, "lowest_mixture_of_other_formulas": [{"formula": "Pu2Cl5", "space_group": "C2/c", "share_of_atoms": 0.467, "formation_energy_eV_per_atom": -2.505, "structure_is_from": "OQMD"}, {"formula": "Cs3Li2Cl5", "space_group": "Imm2", "share_of_atoms": 0.333, "formation_energy_eV_per_atom": -2.257, "structure_is_from": "the Materials Project"}, {"formula": "CsCl", "space_group": "Pm-3m", "share_of_atoms": 0.2, "formation_energy_eV_per_atom": -2.341, "structure_is_from": "the Materials Project"}], "energy_above_that_mixture_meV_per_atom": -10}, "structure": {"cell": {"a": 7.576, "c": 9.314}, "sites": [["Cs", "1a", 0, 0, 0], ["Cs", "2d", "1/3", "2/3", 0.3412], ["Li", "1b", 0, 0, 0.5], ["Pu", "2d", "1/3", "2/3", 0.8133], ["Cl", "3e", 0.5, 0, 0], ["Cl", "6i", 0.1584, 0.8416, 0.6594]], "relaxed_in": "r²SCAN+rVV10", "before_relaxation": {"source": "a calculated one from the Alexandria database", "space_group": "P-3m1", "cell": {"a": 7.702, "c": 9.495}, "sites": [["Cs", "1a", 0, 0, 0], ["Cs", "2d", "1/3", "2/3", 0.3463], ["Li", "1b", 0, 0, 0.5], ["Pu", "2d", "1/3", "2/3", 0.8188], ["Cl", "3e", 0.5, 0, 0], ["Cl", "6i", 0.1616, 0.8384, 0.6625]]}}, "notes_on_the_results": {"notes": ["Another state ties with parallel spins, which are shown by convention.", "Through its 6 Cl, Li shares corners with 6 Pu. Through its 6 Cl, Pu shares corners with 3 Li and 3 Pu (Pu–Cl–Pu 180°). That count leaves out Cs.", "The magnetic order is undecided, since the lowest states are too close to rank with confidence.", "A distortion to a lower symmetry strains the crystal by up to 0.4% and shifts atoms by up to 0.02 Å, which is averaged out in the structure that is given.", "Any gap is under 0.05 eV. Its Fermi level lies about 0.2 eV above a gap of about 0.4 eV, with 1 electron between them for every 15 atoms. DFT can miss strong correlation in the 5f bands of plutonium, so the real states at the Fermi level may be quite different."]}, "run_times": {"relaxation_and_ground_state": ["The learned potential PET-OMat, first guess at the structure, which DFT may not use (15 atoms): 7 s on 4 vCPUs (Intel Xeon).", "r²SCAN+rVV10 single point (15 atoms, 18 k-points, spin-polarised): 1.9 min on 4 vCPUs (Intel Xeon).", "r²SCAN+rVV10 single point, 22 runs (spin-polarised): from 28 s (30 atoms, 36 k-points, light settings) to 7.6 min (30 atoms, 108 k-points) on 16 vCPUs (Intel Xeon), summing to 35 min.", "r²SCAN+rVV10 relaxation, 4 runs (spin-polarised): from 3.0 min (15 atoms, 100 k-points, 6 steps) to 10 min (15 atoms, 84 k-points, 11 steps) on 16 vCPUs (Intel Xeon), summing to 27 min.", "r²SCAN+rVV10 single point with band energies, 2 runs (15 atoms, 192 k-points, spin-polarised): 2.3 min (bands at 30 k-points) and 4.1 min (bands at 155 k-points) on 16 vCPUs (Intel Xeon).", "r²SCAN+rVV10 single point with density of states (15 atoms, 48 k-points, 384-point k-mesh for the density of states, spin-polarised): 2.7 min on 16 vCPUs (Intel Xeon).", "r²SCAN+rVV10+SOC single point with density of states (15 atoms, 48 k-points, 384-point k-mesh for the density of states): 10 min on 16 vCPUs (Intel Xeon).", "Together these used 22 vCPU-hours."]}}